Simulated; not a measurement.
{"title": "Selective deposition: Ru(EtCp)₂ [bis(ethylcyclopentadienyl)ruthenium] on a layer of the inhibitor benzotriazole on bare Ru(0001)", "layer": {"each_molecule_binds_by": "benzotriazole → C₆H₅N₃*", "molecules_in_the_full_cell": 3, "molecules_per_nm2": 1.9, "note": "The layer is taken as given here, whether or not it would form and last at a process's temperature."}, "notation": "A star marks what is bound to the surface, and an inhibitor's group is written as its formula in square brackets.", "series": [{"series": "Selective deposition: Ru(EtCp)₂ [bis(ethylcyclopentadienyl)ruthenium] on a layer of benzotriazole on each surface", "what_changes": "the surface"}, {"series": "Selective deposition: each precursor on a layer of benzotriazole on bare Ru(0001)", "what_changes": "the precursor"}, {"series": "Selective deposition: Ru(EtCp)₂ [bis(ethylcyclopentadienyl)ruthenium] on a layer of each inhibitor on bare Ru(0001)", "what_changes": "the inhibitor"}], "method": {"slab": "The slab was cut from the bulk crystal, with 4 atomic layers. The lowest 2 are held at the bulk's places. Its pattern was then repeated in a wider cell. Learned potentials proposed the layer's packing. For this record DFT relaxed all but the 50 held atoms of the slab's 142 (Ru₁₀₀C₁₈H₁₅N₉), in a periodic cell of 13.49 by 13.49 Å at 120° (1.57 nm²) that is 27.5 Å high. Those atoms and that height are the full layer's.", "dft": "Plane-wave PAW DFT, with a cutoff of 510 eV (around which the plane waves fade out), a 2×2 mesh of k-points shifted from Γ by 0.5 and 0.5 of a step, Gaussian smearing of 0.2 eV and a dipole correction. Each gas is one molecule in a box, at the same cutoff. Structures were converged on r²SCAN+rVV10's own forces, to 0.05 eV/Å, or at worst 0.1, unless a doubt says otherwise, by our optimiser, in which a learned potential only chooses the next point. Each energy is then a single point with a search for lower electronic states, magnetic ones included. The values in optB88-vdW and rev-vdW-DF2 are such single points on r²SCAN+rVV10's structures, and not those methods' own minima or saddles.", "search": "The structures were proposed by the potential PET-MAD (PET-MAD-S 1.6, learned from r²SCAN without spin), with D3(BJ) added. For binding, the whole precursor was dropped on the layer from up to 32 starts, and the lowest were briefly annealed with the layer. A reaction's own start counts as bound too, unless the potential's way in to it has a hump that would hinder it. A lower start behind such a hump is noted, or listed as a reaction if it binds by over 1.8 eV. Each search's energies count from the lowest, in DFT, of a few forms of the layer alone, among them any lower one that it had itself made. These reactions were searched, unless a note says otherwise: the sort that is fastest on the clean face and up to two others, at the roomiest places that the layer leaves, and the likeliest of a few sorts of attack on the inhibitor. For each, the precursor was lowered into the layer from up to 32 starts, held with its bonds half made, and annealed. The lowest structures were climbed to saddles, or scanned along those bonds. Where the top was low, the precursor was also drawn back out by stages, to look for a higher point on its way in. DFT then converged the best path's top and its products, but didn't follow the path between them. A saddle has a negative curvature in DFT along the reacting bonds, and may have soft unstable motions besides. Where none was reached, the top is a structure that springs held, without the springs' energy, which can lie above or below the true saddle. Where the way in has a top too, the values are for the one whose free energy at 500 K is estimated to be higher, and each rate takes whichever is higher by its own method and temperature. A second learned potential also annealed some of the best structures, and its structure is used where DFT found that clearly lower. A lower pose or path, or another reaction altogether, may exist.", "states": "All of these are r²SCAN+rVV10's, unless a key names another method. An atom's number is its place in the cell, and a bonded neighbour is any atom within about 1.3 times the sum of the covalent radii, which at a saddle can be a mere contact. Energies count from the surface before the step, with any arriving gas far away. The dipole is the whole cell's, and is positive where its positive end is on top. The room above a site is the mean distance to the inhibitors' nearest heavy atom from points 1.5, 3 and 4.5 Å above it, each counted up to 6 Å. Positions are those of the precursor and the atoms that hold it, with the vacuum along +z.", "rates": "Rates are by transition-state theory, from each named method's energies on r²SCAN+rVV10's structures, with a value for each temperature. The spread is the range of the methods' logarithms. rev-vdW-DF2 and optB88-vdW are close kin, so their agreement shows little. Gases are ideal, with their translation, rigid rotation, symmetry number and spin. Estimated vibrations come from a rule of ours, which turns a gas's rigid motions into soft vibrations and is fitted to calculated ones, so their prefactors are only typical ones. On 919 calculated states, most of them outside that fit, it misses the free energy's thermal part by 12% on average (about 13-fold in a rate at 280 °C), and by far more with bulky ligands, so it's shifted to match a like calculated state where there is one. For a bulky precursor that is bonded or reacting on an insulator's layer, that shift instead comes from fits of ours to how tightly its structure is held, made on about 4,000 calculated states. With each face left out in turn, they miss those states' thermal part by 5% on average (about threefold in a rate at 250 °C). They're less sure in the most crowded states, and at a top that is no saddle. On a conductor's layer the same fits are used, and are less sure, since they were made on insulators. They're corrected there by half of their mean miss on the clean face, for that precursor or else for others. Every site is taken to cover 0.2 nm², to match the calculated one, to ignore its neighbours and to trap each molecule that strikes it while it's empty. Desorption follows from that by detailed balance. “At once” marks a constant over kT/h, about 10¹³ s⁻¹, where this theory fails and no spread is given. A reaction's rate is how fast an unreacted site is converted for good, if that were its only reaction. A product can fall back until its by-product leaves, or until a further step uses it up, which is assumed to take a second. Only the time that a site spends unreacted is counted, so a rate can exceed that step's. An H atom that splits off an arriving molecule on a metal is assumed not to return. The rate includes the wait for a molecule, so it can't exceed the collisions, and methods that all reach that limit may still differ on the barrier. Tunnelling, other conformers and a weakly bound molecule's free gliding are left out, so the spread isn't the whole error. These are single steps on an ideal face, and not rates of growth."}, "known_errors": ["This method's transition states missed our check against measurements: r²SCAN+rVV10 put 18 of 19, mostly of small molecules on silicon and metals, lower against the gas than experiments do, and was off by 0.38 eV on average (76% of their mean size, or 3.7 decades in a rate at 250 °C), and rev-vdW-DF2 by 0.30 eV (59%). A second check judged r²SCAN+rVV10's mean errors by pass marks that we fixed beforehand. Its measurements are mostly of small molecules, and its desorptions mostly of weakly bound ones, near 200 K. The 55 free-energy barriers to desorption from metals were 22% off, mostly too high, which passes, but is no better than guessing one value for all (rev-vdW-DF2 was 30% off, mostly too low, and misses). Without Au and Ag r²SCAN+rVV10's error is 32%, which would miss. The 31 on bare oxides and graphite were 18% off, which passes (rev-vdW-DF2 was 29% off, and misses). The 20 prefactors of desorption were 1.5 decades off, mostly too high, which only just passes, but is no better than guessing one value for all. The 16 free-energy barriers to a first reaction on metals were 26% off, mostly too low, which misses (rev-vdW-DF2 was 26% off, mostly too low, and misses). The 14 free-energy barriers to a layer's decomposition on metals were 51% off, mostly too high, which misses, and is no better than guessing one value for all (rev-vdW-DF2 was 50% off, and misses). The worst was four times too high, in a perfect layer that left its fragments no free site, and 3 more layers gave no value. The 10 chances that a precursor reacts at a collision were 4.2 decades off, too high in 8, which misses, and is no better than guessing one value for all (rev-vdW-DF2 was 4.0 decades off, too high in 8, and misses). About half of those references are our estimates from the dose that saturates a face, whereas the calculation is for its best site. The 12 chances that H₂ or CH₄ reacts at a collision with a metal were 1.6 decades off, too high in 12, which passes (rev-vdW-DF2 was 1.0 decades off, too high in 10, and passes). The 43 full layers' densities were 27% off, which misses. On metals the outcome was right for 42 of 43 molecules that react on heating, and 18 of 27 that leave whole, which misses. Another 5 of its slowest cases hadn't ended. No rate was checked for a precursor of Mo, Ru or Hf, on a native oxide, or for any precursor on a layer.", "The layer is one packing in a small periodic cell, on an ideal slab, and a missing molecule repeats in every cell. A real layer has a range of gaps, and boundaries and dirt, and can spread aside to make room. A co-reactant can also change it, as by hydrolysing a silane's remaining ligands. So these numbers don't say whether a real film grows. No barrier in a layer has been checked against a measurement.", "Forty cases on layers were searched again, from another seed and with twice the effort. In r²SCAN+rVV10, 76 bound states moved by 0.06 eV on average (5% of the binding), and three were lower by 0.2 to 0.9 eV. 126 reactions' tops moved by 0.15 eV (13% of their mean distance from the gas's level): 12 were lower by 0.2 to 1.3 eV, and 14 higher by 0.2 to 1.0. So the fastest rate at 250 °C moved over a hundredfold on 17 of 75 faces. Both searches share their potentials and their rules for sites, and can miss the same path.", "Outside the rates, energies are electronic ones, extrapolated to no smearing, with no zero-point, thermal or entropy terms and no spin–orbit coupling. They hold for this slab and coverage, and the slab's size wasn't varied for this case.", "These are calculated steps on ideal slabs, and no forecast of whether or where a film grows, even where the methods agree. A rule that we built on such steps called 22 of 50 published cases of selective deposition rightly (44%), where always saying “no selectivity” gets 25."], "on_the_full_layer": {"the_layer_alone": {"room_above_the_roomiest_site_Å": 3.6, "work_function_eV": 3.74, "dipole_e_Å": 1.2}, "binding": {"value": {"quantity": "adsorption energy of the whole precursor, which is negative where it binds", "eV": {"r²SCAN+rVV10": -1.15, "optB88-vdW": -1.22, "rev-vdW-DF2": -0.95}, "agreement": "The slab's 3 methods with dispersion agree on the sign, and span 0.27 eV, or 23% of r²SCAN+rVV10's value."}, "held_by": "no bond or hydrogen bond, going by distances", "shortest_distances_Å": {"its H to the face's Ru": 2.76}, "height_of_its_Ru_above_the_undisturbed_layer's_highest_heavy_atom_Å": 1.9, "bader_charge_of_the_bound_molecule_e": -0.02}, "reactions": [{"sort": "scission of one of its C–H bonds", "equation": "Ru(EtCp)₂ → C₁₄H₁₇Ru* + H*, by C–H scission", "outcome": "DFT converged a saddle, which in the learned potential leads from the whole precursor to the products. On the way in between the inhibitors, the potential found no hump that lay above both its own top of the reaction and a level 1.1 eV under the gas.", "values": [{"quantity": "energy of the saddle, from the layer and the gas apart", "eV": {"r²SCAN+rVV10": -0.62, "optB88-vdW": -0.46, "rev-vdW-DF2": -0.32}, "agreement": "The slab's 3 methods with dispersion agree on the sign, and span 0.30 eV, or 48% of r²SCAN+rVV10's value."}, {"quantity": "barrier, from the bound precursor to the saddle", "eV": {"r²SCAN+rVV10": 0.53, "optB88-vdW": 0.76, "rev-vdW-DF2": 0.63}, "agreement": "The slab's 3 methods with dispersion span 0.23 eV, or 43% of r²SCAN+rVV10's value."}, {"quantity": "that top less the same reaction's on the clean face, each from its own reactants apart, in its own cell and at its own best site, which needn't be the same one", "eV": {"r²SCAN+rVV10": 2.33, "optB88-vdW": 1.94, "rev-vdW-DF2": 2.2}, "agreement": "The slab's 3 methods with dispersion agree on the sign, and span 0.39 eV, or 17% of r²SCAN+rVV10's value."}, {"quantity": "reaction energy with all the products on the surface, from the layer and the gas apart", "eV": {"r²SCAN+rVV10": -1.17, "optB88-vdW": -0.9, "rev-vdW-DF2": -0.78}, "agreement": "The slab's 3 methods with dispersion agree on the sign, and span 0.39 eV, or 33% of r²SCAN+rVV10's value."}], "states": [{"state": "the reaction's top", "energy_eV": -0.62, "lengths_Å": {"C149–H158": 1.54, "H158–Ru96": 1.67, "C149–Ru96": 2.12}, "height_of_its_Ru_above_the_undisturbed_layer's_highest_heavy_atom_Å": 0.7, "bonded_neighbours_Å": {"Ru96": "H158 1.67, C149 2.12, 9 Ru at 2.62 to 2.81", "C149": "C150 1.45, C148 1.45, Ru96 2.12, Ru143 2.27", "H158": "Ru96 1.67"}, "bader_charges_e": {"Ru96": 0.09, "C149": -0.26, "H158": 0.0}, "work_function_eV": 3.42, "dipole_e_Å": 1.47}, {"state": "the products on the surface", "energy_eV": -1.17, "lengths_Å": {"C149–H158": 2.64, "H158–Ru96": 1.8, "C149–Ru96": 2.09}, "height_of_its_Ru_above_the_undisturbed_layer's_highest_heavy_atom_Å": 0.5, "bonded_neighbours_Å": {"Ru96": "H158 1.80, C149 2.09, 9 Ru at 2.60 to 2.83", "C149": "C148 1.46, C150 1.46, Ru96 2.09, Ru143 2.27", "H158": "Ru96 1.80, Ru76 1.88, Ru97 1.90"}, "bader_charges_e": {"Ru96": 0.21, "C149": -0.32, "H158": -0.23}, "work_function_eV": 3.46, "dipole_e_Å": 1.44}], "positions_Å": {"the reaction's top": "Ru96 6.83 10.13 12.46; Ru143 6.76 10.26 16.54; C144 8.68 9.24 16.34; C145 7.62 8.29 16.40; C146 7.47 7.18 17.40; C147 8.16 7.45 18.73; C148 6.76 8.54 15.27; C149 7.33 9.59 14.45; C150 8.49 10.05 15.18; H151 9.50 9.33 17.04; H152 6.41 6.97 17.55; H153 7.89 6.26 16.97; H154 9.24 7.51 18.61; H155 7.95 6.65 19.45; H156 7.82 8.40 19.16; H157 5.85 8.00 15.04; H158 6.40 10.71 13.96; H159 9.16 10.85 14.86; C160 4.71 10.87 16.97; C161 5.24 10.21 18.12; C162 4.67 9.00 18.78; C163 3.78 8.16 17.87; C164 6.37 10.98 18.56; C165 6.52 12.11 17.70; C166 5.49 12.04 16.70; H167 3.87 10.51 16.40; H168 5.48 8.39 19.18; H169 4.08 9.32 19.65; H170 4.31 7.88 16.95; H171 2.89 8.70 17.57; H172 3.46 7.25 18.37; H173 6.99 10.76 19.41; H174 7.27 12.88 17.79; H175 5.33 12.75 15.90"}}], "not_searched": ["No further reaction was searched, since in the learned potential the precursor reacts freely with the face itself."], "rates": {"celsius": [150, 250, 350], "gas_pressure_Pa": 10, "log10_collisions_with_a_site_per_second": [4.2, 4.1, 4.1], "the_whole_molecule": {"vibrations": "estimated", "entropy_of_adsorption_J_per_mol_K_at_250_C_and_1_bar": -198, "desorption": {"log10_prefactor_per_second_at_250_C": 18.2, "arrhenius_activation_energy_eV_at_250_C": {"r²SCAN+rVV10": 1.04, "rev-vdW-DF2": 0.84, "optB88-vdW": 1.11}, "log10_rate_constant_per_second": {"r²SCAN+rVV10": [5.9, 8.3, 9.8], "rev-vdW-DF2": [8.3, 10.2, 11.5], "optB88-vdW": [5.0, 7.6, 9.3], "spread": [3.3, 2.6, 2.2]}}, "log10_share_of_sites_taken_if_it_did_not_react": {"r²SCAN+rVV10": [-1.7, -4.1, -5.8], "rev-vdW-DF2": [-4.1, -6.1, -7.4], "optB88-vdW": [-0.9, -3.5, -5.2], "spread": [3.2, 2.6, 2.2]}}, "reactions": [{"equation": "Ru(EtCp)₂ → C₁₄H₁₇Ru* + H*, by C–H scission", "note": "By r²SCAN+rVV10 at 150 °C its H could return within a second, so its rate holds only if that H is carried off.", "vibrations": "estimated", "over_its_transition_state_from_the_bound_molecule": {"log10_prefactor_per_second_at_250_C": 12.7, "arrhenius_activation_energy_eV_at_250_C": {"r²SCAN+rVV10": 0.33, "rev-vdW-DF2": 0.42, "optB88-vdW": 0.55}, "log10_rate_constant_per_second": {"r²SCAN+rVV10": [8.9, 9.6, 10.1], "rev-vdW-DF2": [7.7, 8.6, 9.3], "optB88-vdW": [6.2, 7.4, 8.3], "spread": [2.7, 2.2, 1.8]}}, "log10_reverse_rate_constant_per_second": {"r²SCAN+rVV10": [6.8, 8.0, 8.8], "rev-vdW-DF2": [7.9, 8.9, 9.6], "optB88-vdW": [8.2, 9.1, 9.8], "spread": [1.4, 1.1, 1.0]}, "log10_chance_that_a_colliding_molecule_reacts_before_it_leaves": {"r²SCAN+rVV10": [0.0, 0.0, -0.2], "rev-vdW-DF2": [-0.7, -1.6, -2.2], "optB88-vdW": [0.0, -0.4, -1.1], "spread": [0.7, 1.6, 2.0]}, "log10_rate_per_site_per_second": {"r²SCAN+rVV10": [4.2, 4.1, 3.9], "rev-vdW-DF2": [3.5, 2.6, 1.9], "optB88-vdW": [4.1, 3.7, 3.0], "spread": [0.7, 1.5, 2.0]}}]}}, "on_the_layer_with_one_molecule_missing": {"the_layer_alone": {"room_above_the_roomiest_site_Å": 4.6, "work_function_eV": 4.04, "dipole_e_Å": 0.96}, "binding": {"value": {"quantity": "adsorption energy of the whole precursor, which is negative where it binds", "eV": {"r²SCAN+rVV10": -1.41, "optB88-vdW": -1.23, "rev-vdW-DF2": -1.06}, "agreement": "The slab's 3 methods with dispersion agree on the sign, and span 0.35 eV, or 25% of r²SCAN+rVV10's value."}, "held_by": "bonding of its Ru to the face's Ru and bonding of its C to the face's Ru", "shortest_distances_Å": {"its C to the face's Ru": 2.17, "its Ru to the face's Ru": 2.56}, "height_of_its_Ru_above_the_undisturbed_layer's_highest_heavy_atom_Å": -0.1, "bader_charge_of_the_bound_molecule_e": -0.42}, "reactions": [{"sort": "scission of one of its C–H bonds", "equation": "Ru(EtCp)₂ → C₁₄H₁₇Ru* + H*, by C–H scission", "outcome": "DFT converged a saddle, which in the learned potential leads from the whole precursor to the products. On the way in between the inhibitors, the potential found no hump that lay above both its own top of the reaction and a level 1.1 eV under the gas.", "values": [{"quantity": "energy of the saddle, from the layer and the gas apart", "eV": {"r²SCAN+rVV10": -1.31, "optB88-vdW": -1.06, "rev-vdW-DF2": -0.96}, "agreement": "The slab's 3 methods with dispersion agree on the sign, and span 0.35 eV, or 27% of r²SCAN+rVV10's value."}, {"quantity": "barrier, from the bound precursor to the saddle", "eV": {"r²SCAN+rVV10": 0.1, "optB88-vdW": 0.16, "rev-vdW-DF2": 0.1}, "agreement": "The slab's 3 methods with dispersion span 0.06 eV, about a value near zero."}, {"quantity": "that top less the same reaction's on the clean face, each from its own reactants apart, in its own cell and at its own best site, which needn't be the same one", "eV": {"r²SCAN+rVV10": 1.64, "optB88-vdW": 1.34, "rev-vdW-DF2": 1.56}, "agreement": "The slab's 3 methods with dispersion agree on the sign, and span 0.30 eV, or 18% of r²SCAN+rVV10's value."}, {"quantity": "reaction energy with all the products on the surface, from the layer and the gas apart", "eV": {"r²SCAN+rVV10": -2.09, "optB88-vdW": -1.76, "rev-vdW-DF2": -1.67}, "agreement": "The slab's 3 methods with dispersion agree on the sign, and span 0.42 eV, or 20% of r²SCAN+rVV10's value."}], "states": [{"state": "the reaction's top", "energy_eV": -1.31, "lengths_Å": {"C130–H137": 1.41, "H137–Ru96": 1.67, "C130–Ru96": 2.12}, "height_of_its_Ru_above_the_undisturbed_layer's_highest_heavy_atom_Å": -0.1, "bonded_neighbours_Å": {"Ru96": "H137 1.67, C130 2.12, 9 Ru at 2.64 to 2.79", "C130": "C131 1.46, C136 1.46, Ru96 2.12, Ru129 2.41", "H137": "Ru96 1.67"}, "bader_charges_e": {"Ru96": 0.08, "C130": -0.22, "H137": -0.01}, "work_function_eV": 3.37, "dipole_e_Å": 1.53}, {"state": "the products on the surface", "energy_eV": -2.09, "lengths_Å": {"C130–H137": 2.7, "H137–Ru96": 1.87, "C130–Ru96": 2.11}, "height_of_its_Ru_above_the_undisturbed_layer's_highest_heavy_atom_Å": -0.1, "bonded_neighbours_Å": {"Ru96": "H137 1.87, C130 2.11, 9 Ru at 2.60 to 2.84", "C130": "C131 1.45, C136 1.46, Ru96 2.11, Ru129 2.35, Ru80 2.52", "H137": "Ru92 1.86, Ru96 1.87, Ru91 1.88"}, "bader_charges_e": {"Ru96": 0.19, "C130": -0.28, "H137": -0.25}, "work_function_eV": 3.4, "dipole_e_Å": 1.5}], "positions_Å": {"the reaction's top": "Ru83 12.14 14.74 12.35; Ru84 9.38 14.81 12.54; Ru88 10.80 17.12 12.31; Ru96 6.82 10.18 12.50; Ru100 9.47 10.13 12.30; Ru129 9.28 12.60 14.48; C130 7.68 10.80 14.33; C131 7.32 11.76 15.36; C132 6.01 12.44 15.54; C133 5.13 11.71 16.55; C134 8.36 11.78 16.34; C135 9.43 10.94 15.93; C136 9.02 10.35 14.69; H137 6.78 9.73 14.11; H138 5.49 12.51 14.56; H139 6.16 13.48 15.84; H140 5.64 11.65 17.52; H141 4.19 12.24 16.71; H142 4.92 10.69 16.23; H143 8.33 12.35 17.26; H144 10.33 10.72 16.48; H145 9.54 9.47 14.26; C146 9.63 14.32 15.62; C147 9.37 15.47 14.75; C148 8.33 16.48 15.15; C149 8.73 17.24 16.42; C150 10.63 15.82 14.13; C151 11.65 14.81 14.45; C152 10.93 13.80 15.29; H153 9.16 14.28 16.60; H154 7.36 16.00 15.26; H155 8.20 17.26 14.36; H156 9.63 17.83 16.24; H157 7.94 17.92 16.73; H158 8.92 16.54 17.24; H159 10.92 16.94 14.20; H160 12.59 15.17 14.87; H161 11.51 13.22 16.00"}}], "not_searched": ["No further reaction was searched, since in the learned potential the precursor reacts freely with the face itself."], "rates": {"celsius": [150, 250, 350], "gas_pressure_Pa": 10, "log10_collisions_with_a_site_per_second": [4.2, 4.1, 4.1], "the_whole_molecule": {"vibrations": "estimated", "entropy_of_adsorption_J_per_mol_K_at_250_C_and_1_bar": -218, "desorption": {"log10_prefactor_per_second_at_250_C": 19.3, "arrhenius_activation_energy_eV_at_250_C": {"r²SCAN+rVV10": 1.38, "rev-vdW-DF2": 1.03, "optB88-vdW": 1.2}, "log10_rate_constant_per_second": {"r²SCAN+rVV10": [2.8, 6.0, 8.1], "rev-vdW-DF2": [7.0, 9.3, 10.9], "optB88-vdW": [5.0, 7.7, 9.6], "spread": [4.2, 3.3, 2.8]}}, "log10_share_of_sites_taken_if_it_did_not_react": {"r²SCAN+rVV10": [0.0, -1.8, -4.0], "rev-vdW-DF2": [-2.8, -5.2, -6.8], "optB88-vdW": [-0.8, -3.6, -5.5], "spread": [2.8, 3.4, 2.8]}}, "reactions": [{"equation": "Ru(EtCp)₂ → C₁₄H₁₇Ru* + H*, by C–H scission", "note": "By r²SCAN+rVV10 at 350 °C its H could return within a second, so its rate holds only if that H is carried off.", "vibrations": "estimated", "over_its_transition_state_from_the_bound_molecule": {"log10_prefactor_per_second_at_250_C": 12.6, "arrhenius_activation_energy_eV_at_250_C": {"optB88-vdW": 0.04}, "log10_rate_constant_per_second": {"r²SCAN+rVV10": [12.9, 12.9, 12.8], "rev-vdW-DF2": [12.9, 12.9, 12.8], "optB88-vdW": [12.2, 12.3, 12.3], "spread": [0.7, 0.6, 0.5]}}, "log10_reverse_rate_constant_per_second": {"r²SCAN+rVV10": [3.9, 5.6, 6.7], "rev-vdW-DF2": [4.7, 6.2, 7.3], "optB88-vdW": [4.9, 6.4, 7.4], "spread": [1.0, 0.8, 0.7]}, "log10_chance_that_a_colliding_molecule_reacts_before_it_leaves": {"r²SCAN+rVV10": [0.0, 0.0, 0.0], "rev-vdW-DF2": [0.0, 0.0, 0.0], "optB88-vdW": [0.0, 0.0, 0.0], "spread": [0.0, 0.0, 0.0]}, "log10_rate_per_site_per_second": {"r²SCAN+rVV10": [4.2, 4.1, 4.1], "rev-vdW-DF2": [4.2, 4.1, 4.1], "optB88-vdW": [4.2, 4.1, 4.1], "spread": [0.0, 0.0, 0.0]}}]}}, "run_times": ["annealing of the layer with the learned potential PET-MAD and D3(BJ), 2 runs (128 to 142 atoms): 320 to 391 s each on 16 vCPUs (AMD EPYC).", "search for the precursor's poses on the layer with the learned potential PET-MAD and D3(BJ), 2 runs (161 to 175 atoms): 701 to 1,185 s each on 16 vCPUs (AMD EPYC, Intel Xeon).", "search for the precursor's reaction in the layer with the learned potential PET-MAD and D3(BJ), 2 runs (161 to 175 atoms): 2,329 to 2,841 s each on 16 vCPUs (AMD EPYC, Intel Xeon).", "r²SCAN+rVV10 relaxation of a molecule in the DFT code, with the learned potential PET-MAD choosing the steps (33 atoms): 253 s on 16 vCPUs (AMD EPYC).", "r²SCAN+rVV10 single point of a molecule in the DFT code, with a search for lower electronic states (33 atoms): 33 s on 16 vCPUs (AMD EPYC).", "r²SCAN+rVV10 relaxation, with the learned potential PET-MAD choosing the steps, 8 runs (128 to 175 atoms): 68 to 1,370 s each on 16 vCPUs (AMD EPYC, Intel Xeon).", "anneals by molecular dynamics, and relaxations with a learned potential, and not DFT, 5 runs (161 to 175 atoms): 136 to 234 s each on one shared H100.", "r²SCAN+rVV10 single point, with a search for lower electronic states, 8 runs (128 to 175 atoms): 1,585 to 5,955 s each on 16 vCPUs (AMD EPYC, Intel Xeon).", "r²SCAN+rVV10 search for a saddle in the DFT code, with the learned potential PET-MAD choosing the steps, 4 runs (161 to 175 atoms): 330 to 1,562 s each on 16 vCPUs (AMD EPYC, Intel Xeon).", "rev-vdW-DF2 single point, with a search for lower electronic states, 8 runs (128 to 175 atoms): 663 to 1,989 s each on 16 vCPUs (AMD EPYC, Intel Xeon).", "optB88-vdW single point, with a search for lower electronic states, 8 runs (128 to 175 atoms): 675 to 1,131 s each on 16 vCPUs (AMD EPYC, Intel Xeon).", "rev-vdW-DF2 single point of a molecule in the DFT code, with a search for lower electronic states (33 atoms): 31 s on 16 vCPUs (Intel Xeon).", "optB88-vdW single point of a molecule in the DFT code, with a search for lower electronic states (33 atoms): 23 s on 16 vCPUs (AMD EPYC)."]}